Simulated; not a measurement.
{"what": "Modifying a surface, as before an etch: added HBr, on bare monoclinic HfO₂(-111)", "coverage": "4 HBr molecules in the cell, which is 3.1 per nm², or 4/3 for each (1×1) cell of the unreconstructed face", "series": "The coverage changes, through 1, 2, 4, 7, 9 and 14 in the cell.", "method": "Plane-wave PAW DFT in our DFT code, with a smooth cutoff centred on 570 eV, a Γ-centred 2×2 mesh, a dipole correction, and Gaussian smearing of 0.02 eV, extrapolated to zero. Slabs and gases were relaxed in r²SCAN+rVV10. RPBE, rev-vdW-DF2 and HSE06 are single points on the r²SCAN+rVV10 structures and lattice, and of those only rev-vdW-DF2 has dispersion. The cell keeps the untreated lattice, so a modified layer can be strained. Energies have no zero-point, thermal or spin–orbit terms, and none is a barrier. Each slab's energy had a search for lower electronic states, spin-polarised ones included (a lighter one in HSE06). Each gas is the lowest of a few shapes, in each functional's own lowest spin, which needn't be the measured ground state.", "starting_surface": "Hf₃₆O₇₂, over 131.0 Å². The slab was cut from the bulk crystal, with 3 trilayers, of which the lowest is held. Its back is bare and relaxed.", "search": "Basin hopping with short anneals, on the learned potentials PET-MAD-XS and PET-MAD-S (1.6), which have no spin, tried 7,373 structures, with the added atoms on the surface, in its bonds and beneath it. From the lowest, 200 more were tried on another learned potential. The lowest structures on like materials, at a neighbouring coverage (after a further search) and with other added elements were also tried here, first on a learned potential. The surface's own atoms could move, but none was added or lost. A structure didn't count if a molecule had come off (but for a hydride that hydrogen bonds hold), if two like added atoms had bonded, if one lay among the held atoms, or if it stood over 6 Å above the starting top. DFT calculated 20 of them and relaxed 20, with PET-MAD-S choosing the optimiser's steps. The lowest in this cell needn't be the real surface's form, nor one that it can reach.", "known_errors": "This surface's values haven't been checked against measurements. On elemental metals, r²SCAN+rVV10 overbound 14 measured adatoms by a mean 12% of their bonds (0.41 eV), and RPBE erred by 5%. Against nine measured enthalpies of reactions among main-group gases, the bare electronic energies were off by a mean 2% (0.16 eV) in r²SCAN+rVV10, 8% in RPBE, 5% in rev-vdW-DF2 and 2% in HSE06. Against four of tungsten's fluorides, which also lack spin–orbit coupling, r²SCAN+rVV10 overbound by a mean 7% (0.9 eV). Removal energies haven't been checked against measurements, and aren't etch rates. They can jump by several eV between coverages, with how well the hole heals. Of about 1,600 whose remaining atoms another calculation also reached, a fifth were over 10% lower with the rest in its lowest known form. RPBE's removal energies can be far below the others'. In one test each on Si, TiN and HfO₂, relaxing the slabs in RPBE at its own volume raised them by 1, 5 and 19% (up to 0.65 eV), which closed under a fifth of that difference. A second search, twice as hard and from another seed, ended over 0.05 eV a cell above or below the first in 3 of 78 plain overlayers, and in 33 of 76 rebuilt layers. Those 33 differed by a median 3% of the mean reaction energy (0.04 eV), and four by over 10%. On the same structures and one k-point, VASP differed from our DFT code by a mean 0.7% in both 173 reaction energies (0.01 eV) and 100 removal energies (0.03 eV). Lower structures can still have been missed. A rebuilt layer's shift of levels depends on the structure that its search ended in, which all the methods share. In 76 such layers a second search moved it by a mean 22% (0.24 eV) in r²SCAN+rVV10, and by up to 2 eV, with a change of sign. It moved 78 plain overlayers' shifts by a mean 4%, and seven of those by 0.05 to 0.5 eV.", "lowest_structure_in_r²SCAN+rVV10": "Back bonds broken in the cell: 2. Added atoms that lie beneath a neighbour, other than H on N, O or a halogen: 0. Still whole: 0 of the 4 HBr. New bonds among the surface's own atoms: 1 Hf–O. Formed, and still on the surface: 1 H₂O (1 bonded to an atom of the surface).", "reaction_energies_eV (negative is downhill)": [{"reaction": "HBr(g) → HBr(surface, split or whole)", "mean_from_the_starting_surface": {"r²SCAN+rVV10": -2.09, "RPBE": -1.11, "rev-vdW-DF2": -1.8, "HSE06": -1.71}, "methods_on_its_sign": "they agree", "mean_from_2_to_4_in_the_cell": {"r²SCAN+rVV10": -1.88, "RPBE": -0.95, "rev-vdW-DF2": -1.61, "HSE06": -1.51}}], "taking_off_an_atom": {"about": "The energy to take one atom of the surface into the gas, alone or with ligands from within 5 Å. PET-MAD-S ranked up to 12 unlike atoms that have enough within that reach, mostly with only their own and the nearest others, and DFT relaxed what the easiest of those left behind. That had no further search, so each value is an upper bound on its reaction's energy in this cell. A lone atom was taken from a modified site. Bonds and moves are net changes, since a like atom can drop into the hole. Only these products were tried.", "from_this_surface": [{"leaves_as": "H₂O(g)", "its_unpaired_electrons_in_r²SCAN+rVV10": 0, "energy_eV": {"r²SCAN+rVV10": 1.43, "RPBE": 0.78, "rev-vdW-DF2": 1.26, "HSE06": 1.11}, "methods_on_the_sign": "they agree", "bonds_cut": {"Hf–O": 1}, "net_bonds_gained_by_the_rest": {"Hf–Br": 1}, "its_ligands": "It had 2 of its 2 ligands already.", "atoms_tried": 10, "largest_move_of_the_rest_Å": 0.51}]}, "the_modified_layer": {"about": "All in r²SCAN+rVV10, as means over each group. For the surface's own atoms, two numbers are the values before and after the modification. Bonds are judged by distance. A back bond joins two of the starting surface's atoms, other than H and terminal groups, and counts as broken once it's 25% longer or another atom has gone into it. ICOHP (more negative for a stronger covalent bond, and not a bond energy) and the bond order ICOBI come from our DFT code's own, still provisional projection, and compare only between bonds of the same elements. Bader's charges are left out where their basins are in doubt. Löwdin's depend on the projection, and show only trends.", "added_atoms": [{"atoms": "3 Br, bonded to 1 Hf", "height_over_those_Å": 2.51, "Bader_charge_e": -0.69, "Löwdin_charge_e": -0.39, "Br–Hf": {"length_Å": 2.724, "ICOHP_eV": -3.32, "ICOBI": 0.57}}, {"atoms": "1 Br, bonded to 2 Hf", "height_over_those_Å": 2.12, "Bader_charge_e": -0.66, "Löwdin_charge_e": -0.27, "Br–Hf": {"length_Å": 2.765, "range_Å": [2.7, 2.83], "ICOHP_eV": -2.96, "ICOBI": 0.49}}, {"atoms": "4 H, bonded to 1 O", "height_over_those_Å": 0.5, "Bader_charge_e": 0.61, "Löwdin_charge_e": 0.41, "H–O": {"length_Å": 0.972, "ICOHP_eV": -9.0, "ICOBI": 0.75}}], "lowest_and_highest_added_atom_over_the_starting_top_Å": [0.81, 1.34], "mean_distance_to_the_nearest_like_added_atom_Å": {"Br": 4.14, "H": 3.3}, "the_surface's_atoms": [{"atoms": "5 Hf, bonded to 1 Br of the added atoms", "rise_Å": 0.03, "Bader_charge_e": [2.69, 2.67], "change_of_Löwdin_charge_e": -0.09, "back_bonds_an_atom": {"before": 6.2, "kept": 5.8, "broken": 0.4}, "kept_back_bonds": {"to": "O", "length_Å": [2.133, 2.135], "ICOHP_eV": [-4.57, -4.49], "ICOBI": [0.561, 0.547]}}, {"atoms": "2 O, bonded to 1 H of the added atoms", "rise_Å": 0.07, "Bader_charge_e": [-1.25, -1.3], "change_of_Löwdin_charge_e": -0.05, "back_bonds_an_atom": {"before": 2.0, "kept": 2.0}, "kept_back_bonds": {"to": "Hf", "length_Å": [1.968, 2.145], "ICOHP_eV": [-7.0, -4.47], "ICOBI": [0.949, 0.53]}}, {"atoms": "1 O, bonded to 2 H of the added atoms", "rise_Å": 1.08, "Bader_charge_e": [-1.25, -1.23], "change_of_Löwdin_charge_e": 0.02, "back_bonds_an_atom": {"before": 2.0, "kept": 0.0, "broken": 2.0, "new": {"Hf": 1.0}}}], "broken_back_bonds_in_the_cell": 2}, "levels_eV": {"about": "The edges are the highest filled and lowest empty levels on the mesh, from the vacuum over the top face. The whole slab's are often states of its untreated back. They are a thin slab's, which may be surface states, and aren't the bulk's ionisation energy or electron affinity.", "edges": {"r²SCAN+rVV10": {"before": {"whole_slab": [-6.84, -2.36]}, "after": {"whole_slab": [-7.13, -2.82]}}, "HSE06": {"before": {"whole_slab": [-7.53, -1.91]}, "after": {"whole_slab": [-7.66, -2.4]}}}, "rise_of_the_vacuum_level_over_the_held_atoms'_potential": {"r²SCAN+rVV10": 0.43, "RPBE": 0.48, "rev-vdW-DF2": 0.37, "HSE06": 0.45}}, "other_structures": {"others_that_r²SCAN+rVV10_relaxed_to_within_0.01_to_0.2_eV_a_cell": 5, "some_with_other_sites_or_bonds (which needn't be the next lowest)": [{"r²SCAN+rVV10_energy_above_this_one_eV_a_cell": 0.09, "added_atoms": "4 H bonded to 1 O; 2 Br bonded to 1 Hf; 2 Br bonded to 2 Hf. Broken bonds of the surface's own: 0."}]}, "structure": {"about": "Relaxed in r²SCAN+rVV10, in Cartesian Å, and without its 63 deepest atoms.", "cell": [[11.87, 0.0, 0.0], [-4.945, 11.033, 0.0], [0.0, 0.0, 28.0]], "added": ["H 0.19 6.83 12.12", "H -0.70 8.09 12.08", "Br 2.38 6.39 12.06", "Br 7.94 3.13 11.90", "Br -3.14 10.53 11.89", "Br 1.13 9.99 11.62", "H 0.36 1.97 11.61", "H 6.61 5.62 11.58"], "others": ["O -0.71 7.15 11.86", "O 0.38 2.56 10.85", "O 6.66 6.23 10.84", "O 3.96 9.03 10.24", "O 3.29 1.76 10.22", "O -2.31 5.35 10.20", "O 9.69 1.54 10.03", "O 4.12 5.24 9.98", "O -1.54 8.96 9.94", "O 6.40 8.83 9.90", "Hf -1.26 3.52 9.84", "O 0.13 5.12 9.84", "Hf -0.66 10.94 9.84", "Hf 5.04 7.19 9.82", "O 5.71 1.47 9.81", "Hf -1.09 6.94 9.65", "Hf 5.18 10.60 9.54", "Hf 4.52 3.27 9.51", "Hf 2.04 5.69 9.46", "Hf 7.64 2.02 9.45", "Hf -3.57 9.39 9.43", "O 0.91 7.52 9.38", "O 0.20 0.17 9.27", "O 6.48 3.84 9.23", "Hf 7.78 5.41 9.20", "Hf 1.48 1.76 9.20", "Hf 2.20 9.06 9.17", "O -3.18 7.38 8.87", "O 8.03 0.02 8.85", "O 2.42 3.72 8.83", "O 3.29 7.26 8.61", "O 8.89 3.56 8.60", "O -2.34 10.99 8.60", "O 0.47 10.14 8.38", "O -0.20 2.82 8.30", "O 6.09 6.53 8.29", "O -1.11 6.55 7.62", "O 5.12 10.19 7.60", "O 4.46 2.85 7.58", "O -3.97 9.29 7.28", "O 1.63 5.62 7.26", "O 7.24 1.92 7.26", "O 2.44 9.18 7.06", "O 8.05 5.51 7.06", "O 1.76 1.85 7.04"]}, "run_times": ["r²SCAN+rVV10 relaxation of the starting surface in our DFT code, with other functionals' single points (108 atoms): 774 s on 16 vCPUs (AMD EPYC).", "r²SCAN+rVV10 relaxations of a gas in our DFT code, with other functionals' single points, 2 runs (2 to 3 atoms): 320 to 800 s each on 8 vCPUs (AMD EPYC).", "relaxations with the treatment undone, on the learned potential PET-MAD-S (1.6): 42 s on 16 vCPUs (AMD EPYC 9755).", "HSE06 single points in our DFT code, from r²SCAN+rVV10's states, 2 runs (108 to 116 atoms): 64 to 98 s each on one H200.", "basin hopping on the learned potentials PET-MAD-XS and PET-MAD-S (1.6), 4 runs (116 atoms): 1,653 to 3,504 s each on 16 vCPUs (AMD EPYC, Intel Xeon).", "random changes to structures, with no calculation: 10 s on 4 vCPUs (AMD EPYC).", "relaxations with a learned potential, and not DFT, 5 runs (116 atoms): 2 to 23 s each on one shared H100.", "r²SCAN+rVV10 relaxations of a coverage's candidates in our DFT code, with other functionals' single points (116 atoms): 7,680 s on 16 vCPUs (Intel Xeon).", "r²SCAN+rVV10 relaxations of the surfaces that products leave behind, in our DFT code, with other functionals' single points (113 atoms): 1,238 s on 16 vCPUs (Intel Xeon)."]}